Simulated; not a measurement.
{"formula": "RuAl", "space_group": "Pm-3m", "property": "core-level shift in X-ray photoemission", "of": {"line": "Al 2p", "reference": "aluminium, in space group 225"}, "method": {"name": "r²SCAN without spin–orbit coupling, with a core electron lifted to the Fermi level on one atom in a supercell of 32 atoms, and the valence electrons relaxed (ΔSCF). Our own script subtracts the reference crystal's result", "program": "VASP 6.6.1", "known_error": "In our tests on 43 lines of metals it missed the measured shifts by 0.3 eV on average, and Pd's and Pt's in intermetallics were about 0.6 too high."}, "notes": ["A positive shift is a higher binding energy than the reference's. The initial-state part is from the level's depth in the ground state, and the screening part is positive where the hole is screened less well than in the reference. Satellites, vibrations and surfaces are left out.", "The level's depth is from the crystal's own cell, and the screening part from two runs of the supercell with the same settings, with the hole and without. There the hole's atom is a species of its own, and the others may have softer PAW files.", "The reference was calculated at its measured structure."], "values": {"binding_energy_from_the_fermi_level_eV": 71.6, "binding_energy_shift_eV": -1.1, "initial_state_part_eV": -1.59, "screening_part_eV": 0.49, "counted_from": "the Fermi level", "reference_counted_from": "the Fermi level"}, "structure": {"cell": {"a": 2.982}, "sites": [["Ru", "1a", 0, 0, 0], ["Al", "1b", 0.5, 0.5, 0.5]], "relaxed_in": "r²SCAN", "starting_structure": "a measured one from the Crystallography Open Database"}, "ground_state": {"method": "r²SCAN", "program": "our DFT code", "energy_above_hull_meV_per_atom": 0, "magnetic_order": "none"}, "run_times": {"this_property": ["VASP, r²SCAN ground state with its core levels, 2 runs: 12 s (1 atom, 23×23×23 k-mesh) and 17 s (2 atoms, 8,788 k-points) on 16 vCPUs (AMD EPYC).", "VASP, r²SCAN ΔSCF core-level binding energy from a ground state and a core-hole run, 2 runs (4×4×4 k-mesh): 77 s (27 atoms) and 2.9 min (32 atoms) on 16 vCPUs (AMD EPYC).", "Together these used 75 vCPU-minutes.", "Its runs, timed or not, include those on its reference."]}}